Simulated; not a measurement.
{"formula": "Li2In2SiS6", "space_group": "Cc", "property": "the band gap in LAK, TASK, mTASK or HLE17, semilocal stand-ins for a hybrid", "method": {"name": "a meta-GGA made for gaps, starting from the crystal as relaxed in r²SCAN", "program": "VASP 6.6.1", "settings": {"functional": "HLE17"}, "run_in": "HLE17", "in_general": "Each meta-GGA is self-consistent on the ground state's structure and magnetic order, without spin–orbit coupling. Against measured gaps, our mean signed errors for s–p semiconductors and for insulators over 4.5 eV were: TASK +0.1 and −0.5 eV, mTASK +0.4 and +0.5, LAK −0.2 and −2.4, HLE17 −0.3 and −1.7, and r²SCAN −0.6 and −2.5. All were low for oxides with empty d shells, and TASK averaged −0.7 in oxides and fluorides. VASP gives the levels, and our own scripts find the band edges. Any check in GPAW calls Libxc through a wrapper of our own for LAK and HLE17, and makes some of its PAW files afresh.", "caveats": ["HLE17's authors scaled its exchange and correlation empirically, partly to match semiconductors' measured band gaps, and this crystal may have been among those used."]}, "values": {"band_gap_in_HLE17_in_eV": 2.82, "excess_of_the_least_direct_gap_over_the_band_gap_in_HLE17_in_eV": 0}, "structure": {"cell": {"a": 12.17, "b": 7.077, "c": 12.15, "beta": 110.04}, "sites": [["Li", "4a", 0, 0.101, 0], ["Li", "4a", 0.2082, 0.2937, 0.6599], ["In", "4a", 0.0218, 0.4022, 0.3093], ["In", "4a", 0.344, 0.0694, 0.0046], ["Si", "4a", 0.2741, 0.2322, 0.2483], ["S", "4a", 0.0159, 0.2545, 0.4916], ["S", "4a", 0.2007, 0.2563, 0.0638], ["S", "4a", 0.2065, 0.0142, 0.7998], ["S", "4a", 0.2259, 0.4768, 0.3226], ["S", "4a", 0.3953, 0.2293, 0.6189], ["S", "4a", 0.4587, 0.2428, 0.3046]], "relaxed_in": "r²SCAN", "starting_structure": "a measured one from the Crystallography Open Database"}, "notes_on_the_results": {"notes": ["Band gap in HLE17, by VASP, on the structure that r²SCAN gave: 2.82 eV, direct, at Γ.", "Band gap in r²SCAN itself, by our DFT code in the ground state: 2.65 eV, direct, at Γ."]}, "run_times": {"this_calculation": ["VASP, HLE17 ground state and band-edge search (22 atoms, 24 k-points): 30 min on 16 vCPUs (AMD EPYC)."]}}